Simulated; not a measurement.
{"formula": "Li2ZrTiRh2Sn2", "space_group": "P-4m2", "property": "effective masses", "method": {"name": "r²SCAN without spin–orbit coupling or phonons, as the bare bands' conductivity masses, averaged over each edge's carriers at 300 K", "program": "The DFT code and BoltzTraP2 26.3.1", "known_error": "We have no test on the edges of a gap that may lie between d levels, whose masses depend strongly on the functional."}, "notes": ["A carrier's mass is the harmonic mean over directions.", "The distance to the next band is the least at one k-point, among the states within 0.1 eV of the edge.", "The remaining notes are on the crystal's structure and ground state.", "In an intermetallic compound, boride, carbide or silicide of a transition metal, the gap in r²SCAN can be too wide as well as too narrow."], "caution": "Some of these results are doubtful; see the notes after them.", "values": {"electron_mass_mₑ": 2.3, "electron_masses_by_direction_mₑ": {"in the ab plane": 2.5, "along c": 1.8}, "electron_density_of_states_mass_mₑ": 2.1, "effective_density_of_conduction_states_at_300_K_per_cm3": 7.4e+19, "conduction_bottom_at": "M", "distance_to_the_next_conduction_band_eV": 0.0, "hole_mass_mₑ": 1.1, "hole_masses_by_direction_mₑ": {"in the ab plane": 0.88, "along c": 1.8}, "hole_density_of_states_mass_mₑ": 2.1, "effective_density_of_valence_states_at_300_K_per_cm3": 7.5e+19, "valence_top_at": "R", "distance_to_the_next_valence_band_eV": 0.03}, "structure": {"cell": {"a": 4.49, "c": 6.368}, "sites": [["Li", "2g", 0, 0.5, 0.264], ["Zr", "1a", 0, 0, 0], ["Ti", "1c", 0.5, 0.5, 0.5], ["Rh", "2g", 0, 0.5, 0.7422], ["Sn", "1b", 0.5, 0.5, 0], ["Sn", "1d", 0, 0, 0.5]], "relaxed_in": "r²SCAN", "starting_structure": "a calculated one from the Open Quantum Materials Database"}, "ground_state": {"method": "r²SCAN", "program": "dft", "energy_above_hull_meV_per_atom": 7, "magnetic_order": "none"}, "notes_on_the_results": {"notes": ["HSE06 puts the conduction bottom at Γ, so the electrons' masses may differ from these."]}, "run_times": {"this_property": ["r²SCAN single point with band energies, 2 runs (8 atoms, 64 k-points): 11 s (bands at 50 k-points) and 11 s (bands at 31 k-points) on 4 vCPUs (Intel Xeon).", "r²SCAN single point with band energies, 4 runs (8 atoms, 64 k-points): from 8 s (bands at 271 k-points) to 20 s (bands at 320 k-points) on 16 vCPUs, summing to 46 s.", "BoltzTraP2, band interpolation and Boltzmann transport (8 atoms, 9 bands, 570 irreducible k-points): 28 s on 4 vCPUs (AMD EPYC).", "Together these used 16 vCPU-minutes."]}}